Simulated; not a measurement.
{"formula": "B5H11", "space_group": "P2_1/c", "property": "effective masses", "method": {"name": "r²SCAN+rVV10 without spin–orbit coupling or phonons, as the bare bands' conductivity masses, averaged over each edge's carriers at 300 K", "program": "The DFT code and BoltzTraP2 26.3.1"}, "notes": ["A carrier's mass is the harmonic mean over directions.", "The distance to the next band is the least at one k-point, among the states within 0.1 eV of the edge.", "Coordinates of k are in the reciprocal axes of the conventional cell.", "The remaining notes are on the crystal's structure and ground state.", "In a crystal of molecules, the gap in r²SCAN+rVV10 was typically 35 to 45% narrower than by G₀W₀ in our tests."], "values": {"electron_mass_mₑ": 3.4, "electron_masses_by_direction_mₑ": {"at 6° from the normal to the bc plane": 1.7, "along b": 6.4, "at 6° from c": 7.5}, "electron_density_of_states_mass_mₑ": 5.1, "effective_density_of_conduction_states_at_300_K_per_cm3": 2.9e+20, "conduction_bottom_at": "zone-boundary point k = (0.5, 0, 0)", "distance_to_the_next_conduction_band_eV": 0.0, "hole_mass_mₑ": 3.4, "hole_masses_by_direction_mₑ": {"at 2° from a": 2.2, "along b": 3.2, "at 2° from the normal to the ab plane": 8.7}, "hole_density_of_states_mass_mₑ": 3.4, "effective_density_of_valence_states_at_300_K_per_cm3": 1.6e+20, "valence_top_at": "Γ", "distance_to_the_next_valence_band_eV": 0.0}, "structure": {"cell": {"a": 6.767, "b": 8.157, "c": 11.714, "beta": 122.42}, "sites": [["B", "4e", -0.0112, 0.2138, 0.115], ["B", "4e", 0.1697, 0.1623, 0.2928], ["B", "4e", 0.2058, 0.0443, 0.1818], ["B", "4e", 0.4525, 0.1091, 0.3297], ["B", "4e", 0.4793, 0.1071, 0.1906], ["H", "4e", 0.0165, 0.1679, 0.5639], ["H", "4e", 0.0628, 0.2045, 0.7344], ["H", "4e", 0.1044, 0.1105, 0.3615], ["H", "4e", 0.1269, 0.1285, 0.0757], ["H", "4e", 0.1415, 0.5941, 0.6631], ["H", "4e", 0.2066, 0.6677, 0.4309], ["H", "4e", 0.3736, 0.2364, 0.3697], ["H", "4e", 0.3827, 0.5046, 0.2941], ["H", "4e", 0.4136, 0.6981, 0.1934], ["H", "4e", 0.4378, 0.2143, 0.1116], ["H", "4e", 0.4386, 0.5192, 0.0779]], "relaxed_in": "r²SCAN+rVV10", "starting_structure": "a calculated one from the Materials Project"}, "ground_state": {"method": "r²SCAN+rVV10", "program": "dft", "energy_above_hull_meV_per_atom": 32, "magnetic_order": "none"}, "notes_on_the_results": {"on_the_method": {"known_error": "We have no test on crystals of molecules or on bands as narrow as its electrons' and holes', whose masses depend strongly on the functional, and whose real carriers often hop as small polarons."}}, "run_times": {"this_property": ["r²SCAN+rVV10 single point with band energies, 7 runs (64 atoms, 24 k-points): from 6 s (bands at 1 k-point) to 35 s (bands at 320 k-points) on 16 vCPUs (AMD EPYC), summing to 2.3 min.", "BoltzTraP2, band interpolation and Boltzmann transport (64 atoms, 8 bands, 583 irreducible k-points): 13 s on 4 vCPUs (AMD EPYC).", "Together these used 38 vCPU-minutes."]}}